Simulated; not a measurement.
{"formula": "Sr2LaCu3O7", "space_group": "Pmmm", "property": "Bader charges", "method": {"name": "r²SCAN, with Bader's analysis of the density", "program": "our DFT code", "known_error": "In our tests on over 100 crystals, our DFT code's and VASP's mean charges of an element differed by 0.01 e in the median, and by about 0.3 e at most, in perchlorates, where our DFT code's match a calculation with all the electrons."}, "notes": ["Sites are numbered by element in the order of the structure's list, and are given only where an element's atoms differ by 0.05 e or more.", "A Bader charge is not an oxidation state: in a salt it's usually smaller, and in an alloy it also counts how the atoms share the space.", "Our own script averages the atoms' charges, and gives any maximum of the density on a bond between two like atoms of a non-metal or metalloid to those atoms.", "Electrons between the atoms, as in an electride, count as an atom's unless the density has a maximum there.", "The remaining notes are on the crystal's structure and ground state.", "Without a U, r²SCAN can turn an insulating oxide or halide with moments into a metal.", "r²SCAN can give a metal moments that are too large, or that the real one lacks, and can choose the wrong order."], "structure": {"cell": {"a": 3.762, "b": 3.882, "c": 11.552}, "sites": [["Sr", "2q", 0, 0, 0.3218], ["La", "1a", 0, 0, 0], ["Cu", "1h", 0.5, 0.5, 0.5], ["Cu", "2t", 0.5, 0.5, 0.1605], ["O", "1d", 0.5, 0, 0.5], ["O", "2r", 0, 0.5, 0.1371], ["O", "2s", 0.5, 0, 0.1418], ["O", "2t", 0.5, 0.5, 0.3417]], "relaxed_in": "r²SCAN", "starting_structure": "a calculated one, made by putting other elements into a structure from the Materials Project or the Crystallography Open Database and relaxing it with the learned potential PET-OMat"}, "values": {"mean_charges_e": {"Sr": 1.62, "La": 2.1, "Cu": 1.12, "O": -1.24}, "charges_of_unlike_sites_e": {"Cu1": 1.07, "Cu2": 1.14, "O1": -1.2, "O2": -1.24, "O3": -1.24, "O4": -1.27}, "mean_basin_volumes_Å3": {"Sr": 16.6, "La": 16.9, "Cu": 10.4, "O": 12.5}}, "ground_state": {"method": "r²SCAN", "program": "our DFT code", "energy_above_hull_meV_per_atom": 29, "magnetic_order": "antiferromagnetic"}, "run_times": {"this_property": ["Our DFT code, r²SCAN single point with Bader charges (26 atoms, 243 k-points, spin-polarised): 44 s on 16 vCPUs (AMD EPYC)."]}}